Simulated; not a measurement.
{"formula": "Cu3OF5", "space_group": "P1", "property": "relaxed structure and formation energy", "method": {"name": "r²SCAN", "program": "dft", "known_error": "On oxides and halides in our tests, it missed measured formation enthalpies by 0.07 eV per atom and volumes by 1% on average. Its competing phases and elements may have used any of our builds. Put on one zero, their energies agreed within 0.13 meV per atom in nine of ten, but about one magnetic run in fifty ended in another state."}, "notes": ["DFT took every step of the relaxation. No distortion of lower symmetry was looked for, except any that an order of spins or orbitals brings, so the crystal may be unstable against one.", "The hull is built from a list of measured and predicted phases of these elements, in the same method. Most of those were relaxed by a learned potential and then loosely by DFT, which in a few left the potential's cell as it was.", "In our tests the cohesive energies of 22 transition metals missed by 0.4 eV per atom on average, and a compound carries its elements' errors in proportion.", "A label such as Cu1 counts that element's sites, in the structure's order.", "The formation energy is relative to fcc Cu, O₂ molecules and F₂ molecules.", "Without a U, r²SCAN can turn an insulating oxide or halide with moments into a metal.", "r²SCAN can give a metal moments that are too large, or that the real one lacks, and can choose the wrong order."], "caution": "Some of these results are doubtful; see the notes after them.", "values": {"formation_energy_eV_per_atom": -1.542, "energy_above_hull_meV_per_atom": 74, "cohesive_energy_eV_per_atom": 3.64, "band_gap_eV": 0.0, "states_at_fermi_level_per_eV_per_atom": 0.1, "unenhanced_sommerfeld_coefficient_mJ_per_K2_per_mol_of_atoms": 0.23, "density_g_per_cm3": 5.08, "volume_Å3_per_atom": 10.95, "magnetic_order": "ferrimagnetic", "kind_of_order_is_decided_in_this_method": true, "net_moment_μB_per_formula_unit": 1.0, "dimensions_of_bonding": 3, "is_polar": true, "nearest_neighbours_Å": {"Cu–F": 1.85, "Cu–O": 1.85}, "neighbours": {"Cu1": "1 O at 1.85 Å and 5 F (3 at 1.92 to 1.99 and 2 at 2.24 to 2.25 Å) [CuOF₅ octahedron, uneven bonds, angles 80 to 98°]", "Cu2, Cu4 and Cu5": "1 O at 1.85 to 1.90 Å and 5 F at 1.90 to 2.25 Å [CuOF₅ octahedron, uneven bonds, angles 73 to 108°]", "Cu3": "6 F (4 at 1.85 to 1.93 and 2 at 2.30 to 2.31 Å) [CuF₆ octahedron, uneven bonds, angles 75 to 103°]", "Cu6": "2 O at 1.87 and 1.91 Å and 4 F at 1.96 to 2.16 Å [CuO₂F₄ octahedron, uneven bonds, angles 77 to 112°]", "O1 and O2": "3 Cu at 1.85 to 1.91 Å", "F1, F4 and F9": "3 Cu (2 at 1.85 to 1.96 and 1 at 2.24 to 2.25 Å, the nearest two 104 to 143° apart)", "F2, F3, F6 and F7": "3 Cu at 1.93 to 2.17 Å", "F5 and F8": "3 Cu (2 at 1.90 to 1.94 and 1 at 2.30 to 2.31 Å, the nearest two 134 to 144° apart)", "F10": "3 Cu (1 at 1.87, 1 at 1.92 and 1 at 2.20 Å, the nearest two 137° apart)"}, "shortest_distances_of_other_pairs_Å": {"Cu–Cu": 2.97}, "lowest_mixture_of_other_formulas": [{"formula": "CuF2", "space_group": "P2_1/c", "share_of_atoms": 0.667, "formation_energy_eV_per_atom": -1.833, "structure_is_from": "the Materials Project"}, {"formula": "Cu2OF2", "space_group": "C2/c", "share_of_atoms": 0.278, "formation_energy_eV_per_atom": -1.414, "structure_is_from": "our own calculations"}, {"formula": "O2", "space_group": "C2/m", "share_of_atoms": 0.056, "formation_energy_eV_per_atom": -0.028, "structure_is_from": "the Materials Project"}], "energy_above_that_mixture_meV_per_atom": 74}, "structure": {"cell": {"a": 4.638, "b": 5.661, "c": 7.523, "alpha": 88.17, "beta": 91.19, "gamma": 93.14}, "sites": [["Cu", "1a", 0, 0, 0], ["Cu", "1a", -0.0026, 0.341, 0.6527], ["Cu", "1a", 0.5118, 0.8381, 0.6533], ["Cu", "1a", 0.5167, 0.5211, 0.9961], ["Cu", "1a", 0.512, 0.2092, 0.335], ["Cu", "1a", 0.9742, 0.6758, 0.3185], ["O", "1a", 0.8016, 0.7348, 0.0957], ["O", "1a", 0.82, 0.3889, 0.4303], ["F", "1a", 0.2008, 0.6826, 0.5414], ["F", "1a", 0.1936, 0.2904, 0.8924], ["F", "1a", 0.205, -0.0017, 0.2274], ["F", "1a", 0.3267, 0.778, 0.879], ["F", "1a", 0.3064, 0.1809, 0.5566], ["F", "1a", 0.2943, 0.5025, 0.216], ["F", "1a", 0.7037, 0.886, 0.4291], ["F", "1a", 0.711, 0.5002, 0.7717], ["F", "1a", 0.6806, 0.2452, 0.0988], ["F", "1a", 0.8167, 0.0051, 0.7688]], "relaxed_in": "r²SCAN", "before_relaxation": {"source": "a calculated one from the Materials Project", "space_group": "P1", "cell": {"a": 4.595, "b": 5.914, "c": 7.513, "alpha": 90.76, "beta": 90.71, "gamma": 93.74}, "sites": [["Cu", "1a", 0, 0, 0], ["Cu", "1a", 0.0021, 0.3558, 0.6476], ["Cu", "1a", 0.5081, 0.8596, 0.6538], ["Cu", "1a", 0.5263, 0.5328, 0.9918], ["Cu", "1a", 0.5314, 0.2012, 0.3305], ["Cu", "1a", 0.9827, 0.6673, 0.316], ["O", "1a", 0.8141, 0.7197, 0.0955], ["O", "1a", 0.8169, 0.3921, 0.4296], ["F", "1a", 0.2095, 0.6728, 0.5426], ["F", "1a", 0.2159, 0.3382, 0.8791], ["F", "1a", 0.2267, 0.0037, 0.2249], ["F", "1a", 0.305, 0.8447, 0.8743], ["F", "1a", 0.3127, 0.1801, 0.5462], ["F", "1a", 0.3182, 0.5108, 0.2059], ["F", "1a", 0.7142, 0.8775, 0.4369], ["F", "1a", 0.7176, 0.5413, 0.7683], ["F", "1a", 0.7223, 0.2068, 0.1055], ["F", "1a", 0.8109, 0.0448, 0.7675]]}}, "notes_on_the_results": {"notes": ["The states at the Fermi level are averaged over about 0.1 eV. Its bands overlap so little that this average may be what gives it most of them, so they and the Sommerfeld coefficient are only rough.", "Through their 1 O and 5 F, Cu1, Cu2, Cu4 and Cu5 each share edges with 2 Cu, and corners with 8 Cu (Cu–O/F–Cu 120 to 144°). Through its 6 F, Cu3 shares edges with 2 Cu, and corners with 8 Cu (Cu–F–Cu 120 to 143°). Through its 2 O and 4 F, Cu6 shares edges with 2 Cu, and corners with 8 Cu (Cu–O/F–Cu 122 to 143°).", "Another structure of this formula, one from the Materials Project in space group P-1, lies 3 meV per atom below the crystal, which counts as a tie, and has nearly the same volume.", "Any gap is under 0.05 eV, as the valence and conduction bands touch or nearly do. They are at most 0.02 eV apart."]}, "run_times": {"relaxation_and_ground_state": ["The learned potential PET-MAD, first guess at the structure, which DFT may not use (18 atoms): 11 s on 4 vCPUs (Intel Xeon).", "r²SCAN single point, 164 runs: from 13 s (18 atoms, 140 k-points, light settings) to 5.7 min (18 atoms, 576 k-points, spin-polarised) on 16 vCPUs (AMD EPYC), summing to 2.7 h.", "r²SCAN relaxation, 28 runs (spin-polarised): from 48 s (18 atoms, 72 k-points, 8 steps) to 6.6 min (36 atoms, 120 k-points, 10 steps) on 16 vCPUs (AMD EPYC), summing to 82 min.", "r²SCAN single point with band energies, 4 runs (18 atoms, 480 k-points, spin-polarised): from 91 s (bands at 37 k-points) to 2.6 min (bands at 288 k-points) on 16 vCPUs (AMD EPYC), summing to 8.2 min.", "Together these used 68 vCPU-hours."]}}